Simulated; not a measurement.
{"formula": "RbNa2GaO3", "space_group": "Cmcm", "property": "electric field gradients and quadrupole couplings", "method": {"name": "r²SCAN", "program": "dft", "known_error": "In our tests on 74 crystals, 83 quadrupole couplings of various elements lay typically 10% from the measured ones, and within 25% four times in five, though small ones can be far off."}, "notes": ["The gradients are for atoms at rest. Vzz is the tensor's principal value of largest size. A coupling is the size of eQVzz/h, for the isotope's tabulated quadrupole moment Q (Stone, IAEA, INDC(NDS)-0833, 2021). A site's number counts its element's sites in the structure's order.", "The remaining notes are on the crystal's structure and ground state.", "The gap in r²SCAN is typically 20 to 30% too narrow, by our tests."], "structure": {"cell": {"a": 10.12, "b": 6.691, "c": 6.177}, "sites": [["Rb", "4c", 0, 0.345, 0.25], ["Na", "8e", 0.2313, 0, 0], ["Ga", "4c", 0, 0.8367, 0.25], ["O", "4a", 0, 0, 0], ["O", "8g", 0.1583, 0.7048, 0.25]], "relaxed_in": "r²SCAN", "starting_structure": "a guess, made by putting other elements into another crystal's structure, and relaxing or resizing it with learned potentials"}, "values": {"sites": {"Rb": {"Vzz_1e21_V_per_m2": -10.9, "asymmetry": 0.02, "isotope": "87Rb", "quadrupole_coupling_size_MHz": 35.2, "highest_NQR_line_MHz": 17.6}, "Na": {"Vzz_1e21_V_per_m2": 0.95, "asymmetry": 0.52, "isotope": "23Na", "quadrupole_coupling_size_MHz": 2.4, "highest_NQR_line_MHz": 1.25}, "Ga": {"Vzz_1e21_V_per_m2": -8.57, "asymmetry": 0.18, "Vzz_axis": "along a", "isotope": "69Ga", "quadrupole_coupling_size_MHz": 35.4, "highest_NQR_line_MHz": 17.8}, "O1": {"Vzz_1e21_V_per_m2": 10.1, "asymmetry": 0.04, "isotope": "17O", "quadrupole_coupling_size_MHz": 6.24, "highest_NQR_line_MHz": 1.87}, "O2": {"Vzz_1e21_V_per_m2": 6.41, "asymmetry": 0.03, "isotope": "17O", "quadrupole_coupling_size_MHz": 3.97, "highest_NQR_line_MHz": 1.19}}}, "ground_state": {"method": "r²SCAN", "program": "dft", "energy_above_hull_meV_per_atom": 0, "magnetic_order": "none"}, "notes_on_the_results": {"notes": ["By Löwdin's projections, Ga's p orbital along the axis of Vzz holds 0.49 electrons, and the two across it 0.50 each on average. These counts move charge from anions to cations, so they compare only between sites with like neighbours, and to about 0.03 electron. In our tests an imbalance of under 0.2 electron followed the gradient poorly."]}, "run_times": {"this_property": ["r²SCAN single point with electric field gradients (14 atoms, 180 k-points): 18 s on 4 vCPUs (Intel Xeon).", "r²SCAN single point (14 atoms, 180 k-points): 24 s on 4 vCPUs (Intel Xeon).", "Together these used 2.8 vCPU-minutes."]}}